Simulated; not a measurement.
{"formula": "TlGaSnSe3", "space_group": "Cmcm", "property": "Bader charges", "method": {"name": "r²SCAN+rVV10, with Bader's analysis of the density", "program": "our DFT code", "known_error": "In our tests on over 100 crystals, our DFT code's and VASP's mean charges of an element differed by 0.01 e in the median, and by about 0.3 e at most, in perchlorates, where our DFT code's match a calculation with all the electrons."}, "notes": ["A Bader charge is not an oxidation state: in a salt it's usually smaller, and in an alloy it also counts how the atoms share the space.", "Our own script averages the atoms' charges, and gives any maximum of the density on a bond between two like atoms of a non-metal or metalloid to those atoms.", "Electrons between the atoms, as in an electride, count as an atom's unless the density has a maximum there.", "The values leave out spin–orbit coupling."], "caution": "The crystal's structure or ground state is in some doubt; see the notes after the results.", "structure": {"cell": {"a": 4.1, "b": 14.319, "c": 11.402}, "sites": [["Tl", "4c", 0, 0.2558, 0.25], ["Ga", "4c", 0, 0.548, 0.25], ["Sn", "4a", 0, 0, 0], ["Se", "4c", 0, 0.9427, 0.25], ["Se", "8f", 0, 0.3614, 0.5753]], "relaxed_in": "r²SCAN+rVV10", "starting_structure": "a calculated one from the Open Quantum Materials Database"}, "values": {"mean_charges_e": {"Tl": 0.57, "Ga": 0.99, "Sn": 0.96, "Se": -0.84}, "mean_basin_volumes_Å3": {"Tl": 31.2, "Ga": 14.2, "Sn": 22.8, "Se": 33.1}}, "ground_state": {"method": "r²SCAN+rVV10", "program": "our DFT code", "energy_above_hull_meV_per_atom": 76, "magnetic_order": "none"}, "notes_on_the_results": {"notes": ["The remaining notes are on the crystal's structure and ground state.", "The ground state's bands, in r²SCAN+rVV10, touch or overlap only slightly, and that functional can close a real gap."]}, "run_times": {"this_property": ["Our DFT code, r²SCAN+rVV10 single point with Bader charges (12 atoms, 108 k-points): 51 s on 4 vCPUs (Intel Xeon)."]}}